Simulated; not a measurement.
{"formula": "Sc6PtSn2", "space_group": "P-62m", "property": "optical response and colour of a metal", "method": {"name": "r²SCAN", "program": "dft", "known_error": "In our tests on 21 metals, its reflectance near 633 nm missed the measured one by 4 percentage points in the median, but by 19 to 28 in copper, TiN and AuAl₂, and in an earlier test by 38 in VN."}, "notes": ["The spectrum is that of independent particles, without local fields or spin–orbit coupling. The free electrons' damping isn't calculated, but taken as 0.1 eV. The transitions between bands are smeared by 0.1 eV, and their lifetimes, which would smooth peaks and dips, are left out.", "A reflectance is a flat surface's at normal incidence, and the colour is that of its mirror reflection in daylight. They and ε are means over polarisations. The film is free-standing and has that mean ε, and the sunlight is AM1.5G. The sphere is far smaller than the wavelength, and a value for a range is a mean over photon energy. The dip is the lowest clear local minimum from 390 to 750 nm, and its place is only rough.", "These are the figures of the magnetic order that is given, and can change much with that order. The plasma energy and colour can be far off if the moments are false.", "The lowest plasmon is taken as the first energy at which ε₁ rises through zero with an ε₂ under 2, or under 5 if that zero is sharp. The strongest peak of energy loss can lie far higher. Over 8 eV ε₁ often grazes zero, so the plasmon can be many eV wide, and another zero could have counted. Its energy hasn't been tested against measurement.", "The remaining notes are on the crystal's structure and ground state.", "r²SCAN can give a metal moments that are too large, or that the real one lacks, and can choose the wrong order."], "structure": {"cell": {"a": 7.878, "c": 3.804}, "sites": [["Sc", "3f", 0.3957, 0, 0], ["Sc", "3g", 0.7544, 0, 0.5], ["Pt", "1a", 0, 0, 0], ["Sn", "2d", "1/3", "2/3", 0.5]], "relaxed_in": "r²SCAN", "starting_structure": "a calculated one from the Alexandria database"}, "values": {"unscreened_plasma_energy_of_free_electrons_eV": 2.74, "least_unscreened_plasma_energy_over_polarisations_eV": 1.48, "polarisation_of_plasmon_and_onset": "along c", "lowest_plasmon_eV": 13.94, "interband_onset_eV": null, "reflectance_percent": {"450 nm": 39, "550 nm": 41, "633 nm": 42, "650 nm": 44}, "permittivity_at_633_nm": {"ε1": 1.7, "ε2": 12}, "dip_in_reflectance": {"wavelength_nm": 440, "reflectance_percent": 39}, "interband_ε2": {"0.5 eV": 43, "0.75 eV": 26, "1 eV": 29, "1.25 eV": 24, "1.5 eV": 18, "2 eV": 11, "3 eV": 11, "5 eV": 8.2}, "colour_CIELAB": {"L*": 70, "a*": -1, "b*": 2, "C*": 2}, "sunlight_absorbed_by_an_opaque_piece_percent": 50, "daylight_through_a_10_nm_film_percent": 36, "width_of_hyperbolic_range_eV": 0.0, "absorption_of_a_small_sphere_in_water_um2_per_um3": {"400 to 700 nm": 17, "700 to 1350 nm": 6.9}, "mean_interband_ε2_from_800_to_2500_nm": 27}, "ground_state": {"method": "r²SCAN", "program": "dft", "energy_above_hull_meV_per_atom": 26, "magnetic_order": "ferromagnetic"}, "notes_on_the_results": {"notes": ["The free electrons' plasma energy is 2.74 eV (1.5 across c and 4.3 along c). The plasmon is given for light polarised along c, where the crystal conducts best. That polarisation's ε₁ first rises through zero at 1.88 eV, but with an ε₂ of 10 that is too damped to count as a plasmon. The lowest zero that is sharp, or has little loss, is the plasmon at 13.94 eV.", "For light polarised along c, the ε₂ of the transitions between bands is already over 1 at 0.3 eV, the lowest energy that is looked at, so no onset is given. A clear window, in which it stays under 1 just above the plasmon, is looked for only where the plasmon lies under 5 eV.", "The absorption of a small sphere of it in water has no strong, clear peak between 0.5 and 5 eV, but rises to 54 μm² per μm³ by 5 eV. The sphere's plasmon needs ε₁ near −3.5 and a small ε₂.", "From 0.3 eV, the lowest energy that is looked at, to 1.87 eV, ε₁ is negative for one polarisation and positive for another, and that is the widest of several such stretches. But to count as hyperbolic it has to be larger in size than ε₂ in both, and no such range is 0.05 eV wide. Within that stretch it comes nearest at 0.82 eV, where ε is 13 + 25i across c and −14 + 26i along c."]}, "run_times": {"this_property": ["r²SCAN single point with independent-particle optics (9 atoms, 624 k-points, 153 bands, k·p interpolation between the k-points, spin-polarised): 3.8 min on 4 vCPUs (AMD EPYC)."]}}